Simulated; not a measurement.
{"formula": "ZrMn2", "space_group": "P6_3/mmc", "property": "orbital make-up of the electronic states", "method": {"name": "r²SCAN, with Löwdin's projections of the states", "program": "our DFT code", "known_error": "In our tests on 61 crystals, our DFT code and VASP agreed within 0.05 eV on a centre and 1 point on a share nine times in ten, but another choice of orbitals often changes a share by 10 to 60% of itself, and typically moves a centre by 0.1 eV, or by 0.3 for an early metal's d and 0.7 for a metal's p."}, "notes": ["Our DFT code projects the states on free atoms' orbitals, made orthogonal by Löwdin's method, and our own script averages over energy, so counts and shares are approximate.", "A shell's centre is the mean energy of the middle 80% of its filled states, over all its element's atoms, and its marks are the means around their 10% and 90% points. Its count includes its share of the bonds, so a formally empty shell has one too.", "Energies are from the Fermi level, and states are counted down to −12 eV, or −17 for Zr 4d. A shell may have gaps between its marks, so its centre is a mean and needn't be a level. Weight in a distant band can pull a mark far out, and the centre too.", "Densities of states are of both spins, and are converged to about 5%, except beside narrow peaks and in dips. Those at the Fermi level are averaged over about 0.1 eV, so beside a steep edge they take in its tail.", "The rest of the states lies in shells that aren't named, such as most elements' outer s, or in no orbital, as between the atoms. Most metals' empty p shells aren't projected on, so their neighbours' counts and shares take in part of that weight.", "The remaining notes are on the crystal's structure and ground state.", "A non-collinear magnetic order, of which none was calculated, may be lower.", "r²SCAN can give a metal moments that are too large, or that the real one lacks, and can choose the wrong order.", "r²SCAN's large moments on Mn made several metals' volumes over 5% too large in our tests."], "caution": "The crystal's structure or ground state is in some doubt; see the notes after the results.", "values": {"filled_shells": {"Zr 4d": {"electrons_per_atom": 3.3, "centre_eV": -1.62, "lower_mark_eV": -4.0, "upper_mark_eV": -0.3}, "Mn 3d": {"electrons_per_atom": 5.6, "centre_eV": -2.8, "lower_mark_eV": -3.9, "upper_mark_eV": -0.8}}, "states_at_the_fermi_level_per_eV_per_atom": 0.49, "mean_states_per_eV_per_atom_in_ranges_from_the_fermi_level": {"−1.5 to 0 eV": 1.05, "−0.3 to 0 eV": 0.81, "0 to 0.3 eV": 0.5, "0 to 1.5 eV": 1.05}, "shares_at_the_fermi_level_percent": {"Mn 3d": 42, "Zr 4d": 33, "the rest": 25}, "states_at_the_fermi_level_per_eV_per_atom_of_its_element": {"Zr 4d": 0.48, "Mn 3d": 0.31}}, "structure": {"cell": {"a": 5.241, "c": 8.384}, "sites": [["Zr", "4f", "1/3", "2/3", 0.069], ["Mn", "2a", 0, 0, 0], ["Mn", "6h", 0.8294, 0.6588, 0.25]], "relaxed_in": "r²SCAN", "starting_structure": "a calculated one from the Materials Project"}, "ground_state": {"method": "r²SCAN", "program": "our DFT code", "energy_above_hull_meV_per_atom": 0, "magnetic_order": "antiferromagnetic"}, "notes_on_the_results": {"notes": ["Within 1.5 eV of the Fermi level the density of states, per eV and atom and averaged over about 0.1 eV, is highest (1.71) at −0.60 eV. It stays above half of that from −1.08 to −0.18 eV. Within 1.5 eV of the Fermi level it is lowest (0.43) at +0.30 eV.", "The remaining notes are on the crystal's structure and ground state.", "In its magnetic order, a distortion strains the crystal by up to 1.3% and shifts atoms by up to 0.08 Å, which is averaged out in the structure that is given."]}, "run_times": {"this_property": ["Our DFT code, r²SCAN single point with density of states (24 atoms, 140 k-points, 832-point k-mesh for the density of states, spin-polarised): 1.7 min on 16 vCPUs (AMD EPYC)."]}}